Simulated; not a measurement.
{"formula": "In2O3", "space_group": "Ia-3", "property": "a dopant's or impurity's charge states, levels and formation energy", "of": {"defect": "Y on In's site", "site": ["In", "24d", 0.2839, 0, 0.25]}, "series": ["Guests on In's site in In2O3 (Ia-3)", "Y on In's site in different crystals"], "results": {"r²SCAN": {"method": {"name": "r²SCAN supercell at one k-point, searched from several starting structures in PBEsol, corrected for its size, and set against HSE06's band edges, with the energies of the states that are stable or nearly so from a larger supercell of 160 atoms", "program": "VASP 6.6.1 for the supercells and the alignment of the band edges, and our DFT code for the host's permittivities, gap in HSE06 and competing phases, with our own scripts for the search, the relaxations and the size correction", "known_error": "As it's run here, against 16 measured levels of s and p elements on a site (12 in Si or Ge), this method was 0.09 eV off on average, or 7% of the gap (34% at worst), where guessing mid-gap is 31% off. That passed our mark. It gave no value for 2 more. The tests of the method as it's run here weren't blind: the calculation, and our rules for which values count, were refined after results on those cases had been seen, though nothing was fitted to them. Formation energies were checked only for 8 interstitial 3d metals in Si, and were 0.43 eV (16%) from measured ones on average, and mostly too low.", "formation_energies": "They are VASP's, all raised by 0.04 eV, which is our DFT code's difference from it on single points at a charge of 0, each with its own elements. That is because VASP's PAW files here are lighter."}, "values": {"host_band_gap_in_HSE06_eV": 2.6, "stable_charges": [0], "further_charges_may_be_stable": true, "transition_levels": [], "formation_energy_with_fermi_level_at_valence_band_top_eV": {"0": 0.32}, "formation_energy_with_fermi_level_in_mid_gap_eV": 0.32, "growth_for_these_energies": {"favours_the_defect": "most", "chemical_potentials_from_elements_at_0_K_eV": {"Y": -5.08, "In": -0.02}, "in_equilibrium_with": ["solid Y₂O₃ from the Materials Project"]}}, "bader_charges": {"method": "Bader's partition of r²SCAN's density in our DFT code, on VASP's structures and spins, in units of e. They are usually much smaller than formal charges.", "by_the_cell's_charge": {"+2": {"guest": 2.21, "atom_that_it_replaces": 1.95, "nearest_neighbours": [{"element": "O", "count": 6, "mean_charge": -1.14, "in_the_perfect_crystal": -1.3}]}, "0": {"guest": 2.24, "atom_that_it_replaces": 1.95, "nearest_neighbours": [{"element": "O", "count": 6, "mean_charge": -1.35, "in_the_perfect_crystal": -1.3}]}}}, "second_code": {"method": "Our DFT code repeated the stable states in r²SCAN as single points on VASP's structures and spins, with its own PAW files and its own energies of the elements. It then searched each for a lower electronic state, with the spin free and the atoms held. The structures, the band edges, any change in a larger supercell and any hydrogen-like estimate are taken from the first calculation, so those aren't checked.", "formation_energy_from_the_elements_in_mid_gap": {"VASP_eV": -4.78, "dft_eV": -4.73, "difference_as_percent": 0.9}, "search_by_charge": {"+2": "It found no state more than 0.05 eV lower.", "0": "It found no state more than 0.05 eV lower."}}}, "HSE06": {"method": {"name": "HSE06 supercell at one k-point, with the atoms relaxed from where r²SCAN left them after a search in PBEsol, and corrected for its size, with r²SCAN's changes of energy in a larger supercell of 160 atoms", "program": "Our DFT code, after the semilocal runs in VASP 6.6.1, with our own scripts for the search, the relaxations and the size correction", "known_error": "As it's run here, against 18 measured levels of s and p elements on a site (13 in Si or Ge), this method was 0.08 eV off on average, or 9% of the gap (36% at worst), and mostly too high, where guessing mid-gap is 32% off. That passed our mark. The tests of the method as it's run here weren't blind: the calculation, and our rules for which values count, were refined after results on those cases had been seen, though nothing was fitted to them."}, "values": {"host_band_gap_eV": 2.61, "stable_charges": [0], "further_charges_may_be_stable": true, "transition_levels": []}}, "DD-RSH-CAM": {"method": {"name": "DD-RSH-CAM supercell at one k-point, with the atoms relaxed from where r²SCAN left them after a search in PBEsol, and corrected for its size, with r²SCAN's changes of energy in a larger supercell of 160 atoms", "program": "Our DFT code, after the semilocal runs in VASP 6.6.1, with our own scripts for the search, the relaxations and the size correction", "known_error": "As it's run here, against 16 measured levels of s and p elements on a site (13 in Si or Ge), this method was 0.10 eV off on average, or 10% of the gap (42% at worst), and mostly too high, where guessing mid-gap is 31% off. That passed our mark. It gave no value for 2 more. The tests of the method as it's run here weren't blind: the calculation, and our rules for which values count, were refined after results on those cases had been seen, though nothing was fitted to them."}, "values": {"host_band_gap_eV": 3.68, "stable_charges": [0], "further_charges_may_be_stable": true, "transition_levels": []}}}, "formation_energy_from_the_elements_in_mid_gap": {"about": "The guest comes from its element at 0 K, and any atom that it replaces returns to its own, so no compound limits their chemical potentials. The Fermi level is in the middle of HSE06's gap, and each method has its own lowest charge there. The elements have r²SCAN's structures and magnetic orders in each method, but for weak moments and moves worth under 0.05 eV, and any change that r²SCAN found in a larger supercell is added in each. Unless it's noted otherwise, the r²SCAN and rev-vdW-DF2 values are VASP's, shifted by our DFT code's difference from it on single points in r²SCAN. The HSE06 value comes from the same code and supercells as its levels, with no dispersion forces. The rev-vdW-DF2 value comes from single points in VASP on r²SCAN's structures and spins, at each charge within 0.5 eV of the lowest in r²SCAN. HSE06's and rev-vdW-DF2's formation energies haven't been checked against measurements. HSE06's value rests on elemental Y, and a hybrid is poorly suited to a metal with partly filled d bands.", "r²SCAN": {"program": "VASP, shifted towards our DFT code", "charge": 0, "energy_eV": -4.73}, "HSE06": {"program": "our DFT code", "charge": 0, "energy_eV": -5.0, "by_charge_with_fermi_level_at_valence_band_top_eV": {"0": -5.0}}, "rev-vdW-DF2": {"program": "VASP, shifted towards our DFT code", "charge": 0, "energy_eV": -4.74}, "agreement": {"on_the_sign": "they agree", "spread_eV": 0.27, "spread_as_percent_of_the_mean_size": 6}}, "explaining_quantities": {"about": "These are for the first supercell, and the charges that came out stable, except those whose energy is only an estimate. Each functional relaxes from the last one's structure, and stops once it's predicted to gain under 8 meV more (16 in r²SCAN, after its first step), so distances may be a few hundredths of an Å off its own minimum, or still the last one's. One k-point can split bonds that should be equal, by as much as 6% for a soft centre in a narrow gap, and so a splitting of that size doesn't show a real distortion. A guest's move off its site may be false too. Orbitals are Kohn–Sham ones at the supercell's one k-point, which misses the band edges, and count from that functional's own valence-band top with no correction for the cell's charge, so they aren't transition levels. The nearest atoms needn't all be bonded.", "host_band_edges_on_r²SCAN's_structure_with_the_mean_potentials_aligned": {"r²SCAN": {"valence_band_top_eV": 0.0, "conduction_band_bottom_eV": 1.66}, "HSE06": {"valence_band_top_eV": -0.75, "conduction_band_bottom_eV": 1.85}}, "host_static_permittivity_in_r²SCAN_principal_values": [10.5, 10.5, 10.5], "r²SCAN": {"moments_and_shares": "within VASP's atomic spheres", "nearest_atoms_of_the_replaced_atom_Å": {"O": [2.14, 2.14, 2.21, 2.21, 2.23, 2.23]}, "by_charge": {"+2": {"is_settled": false, "nearest_atoms_Å": {"O": [2.2, 2.2, 2.21, 2.21, 2.23, 2.23]}, "guest_off_its_site_Å": 0.21, "largest_move_of_a_host_atom_Å": 0.8, "the_cell's_moment_μB": 0, "highest_filled_orbital": {"eV": -0.07, "percent_on_the_guest": 0}, "lowest_empty_orbital": {"eV": 2.41, "percent_on_the_guest": 0}}, "0": {"nearest_atoms_Å": {"O": [2.2, 2.2, 2.25, 2.25, 2.31, 2.31]}, "guest_off_its_site_Å": 0.0, "largest_move_of_a_host_atom_Å": 0.08, "the_cell's_moment_μB": 0, "highest_filled_orbital": {"eV": -0.02, "percent_on_the_guest": 0}, "lowest_empty_orbital": {"eV": 2.66, "percent_on_the_guest": 1}}}}, "HSE06": {"moments_and_shares": "Hirshfeld's and Voronoi's, in our DFT code", "nearest_atoms_of_the_replaced_atom_Å": {"O": [2.14, 2.14, 2.2, 2.21, 2.22, 2.23]}, "by_charge": {"+2": {"is_settled": false, "nearest_atoms_Å": {"O": [2.21, 2.21, 2.22, 2.22]}, "guest_off_its_site_Å": 0.2, "largest_move_of_a_host_atom_Å": 0.81, "the_cell's_moment_μB": 0, "highest_filled_orbital": {"eV": -0.07, "percent_on_the_guest": 0}, "lowest_empty_orbital": {"eV": 3.41, "percent_on_the_guest": 0}}, "0": {"nearest_atoms_Å": {"O": [2.19, 2.19, 2.25, 2.25, 2.3, 2.3]}, "guest_off_its_site_Å": 0.01, "largest_move_of_a_host_atom_Å": 0.07, "the_cell's_moment_μB": 0, "highest_filled_orbital": {"eV": -0.03, "percent_on_the_guest": 0}, "lowest_empty_orbital": {"eV": 3.61, "percent_on_the_guest": 0}}}}, "DD-RSH-CAM": {"moments_and_shares": "Hirshfeld's and Voronoi's, in our DFT code", "nearest_atoms_of_the_replaced_atom_Å": {"O": [2.14, 2.14, 2.21, 2.21, 2.22, 2.22]}, "by_charge": {"+2": {"is_settled": false, "nearest_atoms_Å": {"O": [2.2, 2.2, 2.23, 2.23]}, "guest_off_its_site_Å": 0.2, "largest_move_of_a_host_atom_Å": 0.84, "the_cell's_moment_μB": 0, "highest_filled_orbital": {"eV": -0.07, "percent_on_the_guest": 0}, "lowest_empty_orbital": {"eV": 4.52, "percent_on_the_guest": 0}}, "0": {"nearest_atoms_Å": {"O": [2.2, 2.2, 2.25, 2.25]}, "guest_off_its_site_Å": 0.02, "largest_move_of_a_host_atom_Å": 0.07, "the_cell's_moment_μB": 0, "highest_filled_orbital": {"eV": -0.03, "percent_on_the_guest": 0}, "lowest_empty_orbital": {"eV": 4.71, "percent_on_the_guest": 0}}}}}, "structure": {"host": {"relaxed_in": "r²SCAN", "relaxed_by": "our DFT code", "cell": {"a": 10.157}, "sites": [["In", "8a", 0, 0, 0], ["In", "24d", 0.2839, 0, 0.25], ["O", "48e", 0.0954, 0.1401, 0.6322]], "starting_structure": "a measured one from the Crystallography Open Database"}, "defect_in_r²SCAN": {"supercell_vectors_Å": [[0.0, 0.0, -10.157], [0.0, 10.157, 0.0], [10.157, 0.0, 0.0]], "the_16_nearest_atoms_from_the_guest_by_charge_Å": {"+2, not settled": [["O", 0.94, -1.53, -1.28], ["O", 0.94, 1.53, 1.28], ["O", 0.6, -1.37, 1.63], ["O", 0.6, 1.37, -1.63], ["O", -2.1, -0.53, -0.56], ["O", -2.1, 0.51, 0.56], ["In", 2.0, 0.01, 2.59], ["In", 2.0, -0.01, -2.59], ["In", 1.99, 2.58, -0.35], ["In", 1.99, -2.58, 0.34], ["In", -0.49, 2.3, 2.66], ["In", -0.49, -2.3, -2.66], ["O", 3.27, -0.96, 1.1], ["O", 3.27, 0.95, -1.11], ["In", -0.54, -2.9, 2.57], ["In", -0.54, 2.9, -2.57]], "0": [["O", -1.59, -1.0, -1.15], ["O", -1.59, 1.0, 1.15], ["O", 0.81, -1.36, 1.6], ["O", 0.81, 1.36, -1.6], ["O", 1.25, -1.49, -1.24], ["O", 1.25, 1.49, 1.24], ["In", 2.21, 0.02, 2.55], ["In", 2.21, -0.02, -2.55], ["In", 2.21, -2.55, 0.34], ["In", 2.21, 2.55, -0.34], ["In", -0.35, 2.22, 2.56], ["In", -0.35, -2.22, -2.56], ["O", 3.53, -0.96, 1.11], ["O", 3.53, 0.96, -1.11], ["In", -0.34, -2.89, 2.55], ["In", -0.34, 2.89, -2.55]]}}}, "notes": {"on all the methods": ["Charges from +2 to −2 were calculated, in a supercell of 80 atoms whose images lie 10.2 Å apart. There, at one mean-value k-point, away from Γ, VASP relaxed 61 defect structures with PBEsol, and then, with r²SCAN, the best at each charge that the defect held. A relaxation stops, often at its first step in the second functional, once it is predicted to gain under 4 meV more in the first or 8 meV in the second (16 after its first step), and that gain is counted. One that runs out of steps may have up to 50 meV left. The size correction (after Kumagai and Oba) uses a static permittivity of 10.5. Of the structures in PBEsol, 16 began from random distortions on the reported site, at charges of +2 and 0, and eleven of these came to no usable end. Where PBEsol left other forms near the best there, the lowest few were relaxed in r²SCAN too. That stage found no clearly lower state that is counted. Each of two sites of In had its own search through the charges. The numbers here are for the site In2, on which the defect costs least in r²SCAN, to within 0.1 eV, in mid-gap.", "The levels on the other site are only for information, and are from r²SCAN's energies in the first supercell, counted from HSE06's valence-band top. On In1 it costs 0.08 eV more in mid-gap, and has (+1/0) at 0.35 eV.", "An electron that might trap itself beside it wasn't sought.", "This Y has no valence electron left to give once the defect's charge is 0, so at +2 the further holes are on the host's atoms.", "Only the nearest neighbours are listed, so longer bonds may be left out.", "An element's sites are numbered in the order in which the structure lists them.", "Every value leaves out spin–orbit coupling, which in r²SCAN hardly changes the host's gap.", "The host was relaxed with its symmetry kept. On a coarser k-mesh that both codes took, VASP's gap with the supercell's PAW files differs from our DFT code's in HSE06 by +0.003 eV (+0.1%), and in DD-RSH-CAM by −0.003 eV (−0.1%).", "DD-RSH-CAM's share of exact exchange comes from the electronic permittivity in r²SCAN, and wasn't made self-consistent. Fitted to the screening in the random-phase approximation on r²SCAN's bands, its inverse range is 1.40 Å⁻¹.", "The search can still miss a lower structure. In 91 settled defects of a random sample, twelve further random starting structures at each charge that they held lowered the least energy at some Fermi level by over 0.1 eV in 11, in r²SCAN's first supercell. The median of those falls was 0.4 eV (17% of the gap), and the largest 1.9 eV. Counting unstable charges too, 27 of 424 states fell by over 0.1 eV. This record's values include no such further random structures.", "To scale any error here, 0.1 eV is 3.8% of this crystal's gap in HSE06. The tests and other runs of ours that the methods' notes cite mostly used earlier builds of the programs."], "on r²SCAN": ["Aligned by the mean electrostatic potential, HSE06's valence-band top lies 0.75 eV below r²SCAN's, and its conduction-band bottom 0.19 eV above r²SCAN's, whose gap is 1.66 eV with the supercell's settings. Unless it is said below, a deep level stays put while those edges move, so its depth changes by that edge's shift.", "With r²SCAN, VASP also relaxed the states that are stable or nearly so in a larger supercell, of 160 atoms whose images lie 14.4 Å apart, and corrected them likewise. That changed their energies by +0.02 eV at +2, +0.04 eV at +1 with the hole trapped and 0.00 eV at 0. The results include those changes, while the structures and the relaxation that follows a capture are the first cell's. Any other charge takes the change of the nearest one that was repeated without a trapped carrier. Counting from the valence-band top, the first cell alone gave (+2/+1) at 0.37 eV; (+1/0) at 0.39 eV. Not all of that is settled.", "At a charge of 0, it has 6 O at 2.20 to 2.31 Å, where In had 6 O at 2.14 to 2.23 Å. At a charge of +2, it has 6 O at 2.20 to 2.23 Å, where In had 6 O at 2.14 to 2.23 Å, and 2 O atoms have moved 0.8 Å off their sites, and two O have formed a bond of 1.53 Å.", "The following capture's numbers are only for information, and aren't settled, since the energy of one of its two charges isn't. At a charge of +1 the defect can capture an electron from the conduction-band bottom, which frees 2.26 eV. The atoms then move, by 2.3 amu^½ Å in mass-weighted distance, and give 0.93 eV to phonons, so the emission peaks at 1.33 eV. Of that relaxation, 0.23 eV is the correction for the cell's size, mostly for the ions' polarisation beyond it. The motion and its forces are only those within the cell. By the forces that set off that motion, the phonons' mean energy is 49 meV, and so the Huang–Rhys factor is 19. That makes the band 0.50 eV wide at half its height in the cold, and 0.58 eV at 300 K. The two states' parabolas cross 0.48 eV up, which is the classical barrier to capture without light. Any error in HSE06's gap passes into these energies. This capture is at the level (+1/0), 0.35 eV above the valence-band top and 2.26 eV below the conduction-band bottom. That isn't among the levels above, since the state at a charge of +1 misses being stable by 0.02 eV where it comes nearest. In that state the hole traps itself. It is shared by two O, which close from 2.91 to 2.61 Å and hold 38% and 36% of its orbital.", "At a charge of +2, but for the move of the valence-band top to HSE06's, holes are bound hardly more deeply than in the perfect crystal, if at all, and may lie on the host. So that charge isn't counted. Whether a charge more positive than 0 is stable isn't known, since that turns on an energy that this method can't give.", "These numbers aren't settled, and are only for information. With the Fermi level at the valence-band top, the formation energy came out at −0.42 eV at a charge of +2 and −0.03 eV at +1. Counted from the valence-band top, the runs put the level (+2/0) at 0.37 eV.", "O₂ is taken as no richer than at 1000 K and 1 bar, and all else is at 0 K.", "HSE06 often makes so wide a gap too narrow, by a few tenths of an eV or, in the widest, by over 2 eV, so levels may lie further from one edge or both than is given, and one just inside the true gap may be missed. The edges' error also passes into the formation energies of charged states, and of those with a shallow or localised carrier.", "The chemical potentials rest on energies at 0 K in r²SCAN, by our DFT code, of the elements, the host and any competing phases, each relaxed within its symmetry and searched for lower magnetic states in small cells. Those phases were picked from lists of known and predicted crystals by earlier calculations and learned potentials' estimates, so one may have been missed. Unmeasured cells that seem to be only the host with a little of the guest weren't counted.", "The formation energy depends only on the difference between the two chemical potentials, and other pairs may give the same.", "Between the charges +2 and 0 this Y's Bader charge changes by only 0.03 e, so the carriers that make that difference probably lie mostly on the host's atoms."], "on HSE06": ["Our DFT code then relaxed the perfect cell and three of the defect's structures in HSE06, on the same lattice. The perfect cell's atoms hardly moved. The valence-band top and the gap of 2.61 eV are HSE06's by our DFT code for the crystal's own cell, whose atoms were relaxed likewise, but on a k-mesh and with its symmetry kept. That hardly changed the gap.", "The study in r²SCAN has these doubts. At a charge of +2, but for the move of the valence-band top to HSE06's, holes are bound hardly more deeply than in the perfect crystal, if at all, and may lie on the host. So that charge isn't counted. Whether a charge more positive than 0 is stable isn't known, since that turns on an energy that this method can't give. The hybrid started only from its structures, so a level beside a charge of +2 isn't settled here either.", "At a charge of +2, some of the holes are in a bond between the host's own O atoms. In HSE06 the lowest such bond that we found in the perfect crystal, calculated likewise, has its own level (+2/0) 0.43 eV above the valence-band top. The defect's state in HSE06 lies only 0.10 eV lower than it would with such holes in such bonds far away, so they are taken as the host's, and that method counts no charge from +2 up. Whether a charge more positive than 0 is stable isn't known.", "At each structure's end our DFT code searched for a lower electronic state, with the net spin free. The atoms were held in that search, so it can miss a state that is lower only once they have moved. For the states that count it found none more than 0.03 eV lower.", "With r²SCAN, VASP also relaxed the states that are stable or nearly so in a larger supercell, of 160 atoms whose images lie 14.4 Å apart, and corrected them likewise. That changed their energies by +0.02 eV at +2, +0.04 eV at +1 and 0.00 eV at 0. HSE06 wasn't run in that cell, and its energies at those charges are given the same changes. Any other charge takes the change of the nearest one that was repeated without a trapped carrier. Where its own hole is spread and not trapped, that state takes the change of the one without it.", "As the Fermi level rises through the gap, the defect's charge seems to go from +2 to 0. (+2/0) isn't settled, and came out 0.48 eV above the valence-band top and 2.13 eV below the conduction-band bottom. It takes more than one electron at once (negative U), and there the charge +1 lies 0.35 eV higher. No negative state was found to be stable in the gap.", "Counting from the valence-band top, the study from r²SCAN's energies, in the same gap, has (+2/0) at 0.37 eV. Not all of that study's levels are settled.", "At a charge of 0, it has 6 O at 2.19 to 2.30 Å, where In had 6 O at 2.14 to 2.23 Å.", "The defect's own relaxation in HSE06 gained 0.06 eV at +2, 0.04 eV at +1 and 0.00 eV at 0.", "The following capture's numbers are only for information, and aren't settled, since one of its two states isn't counted as stable. Its luminescence isn't settled, since with the atoms held the charge of +1 didn't stay on the defect, so these numbers are only for information. Of that relaxation, 0.26 eV is the correction for the cell's size, mostly for the ions' polarisation beyond it. The motion and its forces are only those within the cell. By the forces that set off that motion, the phonons' mean energy is 4 meV, and so the Huang–Rhys factor is 587. The two states' parabolas cross 0.03 eV up, which is the classical barrier to capture without light. Any error in HSE06's gap passes into these energies. That isn't among the levels above, since the state at a charge of +1 misses being stable by 0.35 eV where it comes nearest.", "HSE06 often makes so wide a gap too narrow, by a few tenths of an eV or, in the widest, by over 2 eV, so levels may lie further from one edge or both than is given, and one just inside the true gap may be missed."], "on DD-RSH-CAM": ["Our DFT code then relaxed the perfect cell and three of the defect's structures in DD-RSH-CAM, on the same lattice. The perfect cell's atoms moved by up to 0.01 Å, which gained 0.03 eV, and the defect's structures were given the same moves beforehand. The valence-band top and the gap of 3.68 eV are DD-RSH-CAM's by our DFT code for the crystal's own cell, whose atoms were relaxed likewise, but on a k-mesh and with its symmetry kept. That hardly changed the gap. DD-RSH-CAM's share of exact exchange falls from 100% at short range to 23% at long range, which is the inverse of the crystal's electronic permittivity, and is half way between at 0.3 Å.", "The study in r²SCAN has these doubts. At a charge of +2, but for the move of the valence-band top to HSE06's, holes are bound hardly more deeply than in the perfect crystal, if at all, and may lie on the host. So that charge isn't counted. Whether a charge more positive than 0 is stable isn't known, since that turns on an energy that this method can't give. The hybrid started only from its structures, so a level beside a charge of +2 isn't settled here either.", "At a charge of +2, some of the holes are in a bond between the host's own O atoms. In DD-RSH-CAM the lowest such bond that we found in the perfect crystal, calculated likewise, has its own level (+2/0) 1.29 eV above the valence-band top. The defect's state in DD-RSH-CAM lies only 0.07 eV lower than it would with such holes in such bonds far away, so they are taken as the host's, and that method counts no charge from +2 up. Whether a charge more positive than 0 is stable isn't known.", "At each structure's end our DFT code searched for a lower electronic state, with the net spin free. The atoms were held in that search, so it can miss a state that is lower only once they have moved. For the states that count it found none more than 0.03 eV lower.", "With r²SCAN, VASP also relaxed the states that are stable or nearly so in a larger supercell, of 160 atoms whose images lie 14.4 Å apart, and corrected them likewise. That changed their energies by +0.02 eV at +2, +0.04 eV at +1 and 0.00 eV at 0. DD-RSH-CAM wasn't run in that cell, and its energies at those charges are given the same changes. Any other charge takes the change of the nearest one that was repeated without a trapped carrier. Where its own hole is spread and not trapped, that state takes the change of the one without it.", "As the Fermi level rises through the gap, the defect's charge seems to go from +2 to 0. (+2/0) isn't settled, and came out 1.32 eV above the valence-band top and 2.35 eV below the conduction-band bottom. It takes more than one electron at once (negative U), and there the charge +1 lies 0.17 eV higher. No negative state was found to be stable in the gap.", "Counting from the valence-band top, the study from r²SCAN's energies, in HSE06's gap of 2.6 eV, has (+2/0) at 0.37 eV. That puts (+2/0) 2.23 eV below HSE06's conduction-band bottom. Not all of that study's levels are settled.", "The defect's own relaxation in DD-RSH-CAM gained 0.12 eV at +2, 0.23 eV at +1 and 0.01 eV at 0.", "The following capture's numbers are only for information, and aren't settled, since one of its two states isn't counted as stable. Its luminescence isn't settled, since with the atoms held the charge of +1 didn't stay on the defect, so these numbers are only for information. Of that relaxation, 0.27 eV is the correction for the cell's size, mostly for the ions' polarisation beyond it. The motion and its forces are only those within the cell. By the forces that set off that motion, the phonons' mean energy is 3 meV, and so the Huang–Rhys factor is 823. The two states' parabolas cross 0.01 eV up, which is the classical barrier to capture without light. Any error in DD-RSH-CAM's gap passes into these energies. That isn't among the levels above, since the state at a charge of +1 misses being stable by 0.17 eV where it comes nearest. In that state, with one unpaired electron and 83% of the atoms' spin on one O, it has 6 O at 2.20 to 2.33 Å, where In had 6 O at 2.14 to 2.22 Å.", "In our tests on oxides of Zn, Cd or main-group metals, DD-RSH-CAM's gap was usually wider than the measured one, in nine of them by 0.7 eV on average. So this gap may be too wide, and levels may lie nearer one edge or both than is given."]}, "run_times": ["HSE06 single point, with a search for lower states, in our DFT code (80 atoms): 14 s on one H100.", "HSE06 relaxation, with a search for lower states, in our DFT code, 3 runs (80 atoms): 13 to 24 s each on one H200.", "HSE06 band edges of the host in our DFT code (40 atoms): 54 s on 16 vCPUs (AMD EPYC).", "HSE06 relaxation of the host's own cell in our DFT code (40 atoms): 105 s on 8 vCPUs (AMD EPYC).", "HSE06 band edges of the host in our DFT code (40 atoms): 225 s on 8 vCPUs (Intel Xeon).", "HSE06 relaxation, with a search for lower states, in our DFT code (80 atoms): 16 s on one H100.", "DD-RSH-CAM single point, with a search for lower states, in our DFT code (80 atoms): 454 s on 8 vCPUs (AMD EPYC).", "DD-RSH-CAM relaxation, with a search for lower states, in our DFT code (80 atoms): 398 s on 8 vCPUs (AMD EPYC).", "DD-RSH-CAM band edges of the host in our DFT code (40 atoms): 102 s on 16 vCPUs (AMD EPYC).", "DD-RSH-CAM relaxation of the host's own cell in our DFT code (40 atoms): 226 s on 8 vCPUs (Intel Xeon).", "DD-RSH-CAM band edges of the host in our DFT code (40 atoms): 318 s on 8 vCPUs (AMD EPYC).", "DD-RSH-CAM relaxation, with a search for lower states, in our DFT code, 2 runs (80 atoms): 33 to 43 s each on one H200.", "DD-RSH-CAM relaxation, with a search for lower states, in our DFT code (80 atoms): 59 s on one H100.", "HSE06 single point, with a search for lower states, in our DFT code (80 atoms): 16 s on one H200.", "DD-RSH-CAM single point, with a search for lower states, in our DFT code (80 atoms): 30 s on one H100.", "HSE06 single point of a reference in our DFT code, 2 runs (1 to 2 atoms): 26 to 32 s each on 8 vCPUs (AMD EPYC).", "r²SCAN single point, with a search for lower states, in our DFT code, 3 runs (80 atoms): 42 to 82 s each on 8 vCPUs (AMD EPYC).", "r²SCAN single point of a reference in our DFT code, 2 runs (1 to 2 atoms): 4 to 11 s each on 8 vCPUs (AMD EPYC, Intel Xeon)."]}